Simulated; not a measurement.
{"formula": "Sn5GeSb4", "space_group": "I4/mmm", "property": "orbital make-up of the electronic states", "method": {"name": "r²SCAN+rVV10, with Löwdin's projections of the states", "program": "our DFT code", "known_error": "In our tests on 61 crystals, our DFT code and VASP agreed within 0.05 eV on a centre and 1 point on a share nine times in ten, but another choice of orbitals often changes a share by 10 to 60% of itself, and typically moves a centre by 0.1 eV, or by 0.3 for an early metal's d and 0.7 for a metal's p."}, "notes": ["Our DFT code projects the states on free atoms' orbitals, made orthogonal by Löwdin's method, and our own script averages over energy, so counts and shares are approximate.", "A shell's centre is the mean energy of the middle 80% of its filled states, over all its element's atoms, and its marks are the means around their 10% and 90% points. Its count includes its share of the bonds, so a formally empty shell has one too.", "Energies are from the Fermi level, and states are counted down to −17 eV. A shell may have gaps between its marks, so its centre is a mean and needn't be a level. Weight in a distant band can pull a mark far out, and the centre too.", "Densities of states are of both spins, and are converged to about 5%, except beside narrow peaks and in dips. Those at the Fermi level are averaged over about 0.1 eV, so beside a steep edge they take in its tail.", "The rest of the states lies in shells that aren't named, such as most elements' outer s, or in no orbital, as between the atoms.", "These states are calculated without spin–orbit coupling, which would split Sb 5p and Sn 5p."], "structure": {"cell": {"a": 4.27, "c": 30.15}, "sites": [["Sn", "2a", 0, 0, 0], ["Sn", "4e", 0, 0, 0.2012], ["Sn", "4e", 0, 0, 0.4054], ["Ge", "2b", 0, 0, 0.5], ["Sb", "4e", 0, 0, 0.1005], ["Sb", "4e", 0, 0, 0.3021]], "relaxed_in": "r²SCAN+rVV10", "starting_structure": "a calculated one from the Alexandria database"}, "values": {"filled_shells": {"Sn 5s": {"electrons_per_atom": 1.6, "centre_eV": -6.89, "lower_mark_eV": -10.6, "upper_mark_eV": -2.2}, "Sn 5p": {"electrons_per_atom": 2.3, "centre_eV": -3.5, "lower_mark_eV": null, "upper_mark_eV": -0.7}, "Ge 4s": {"electrons_per_atom": 1.6, "centre_eV": -7.88, "lower_mark_eV": -10.1, "upper_mark_eV": -3.3}, "Ge 4p": {"electrons_per_atom": 2.7, "centre_eV": -2.7, "lower_mark_eV": -7.4, "upper_mark_eV": -0.4}, "Sb 5s": {"electrons_per_atom": 1.7, "centre_eV": -9.13, "lower_mark_eV": -11.3, "upper_mark_eV": -4.0}, "Sb 5p": {"electrons_per_atom": 3.3, "centre_eV": -2.96, "lower_mark_eV": -7.3, "upper_mark_eV": -0.6}}, "states_at_the_fermi_level_per_eV_per_atom": 0.44, "mean_states_per_eV_per_atom_in_ranges_from_the_fermi_level": {"−1.5 to 0 eV": 0.56, "−0.3 to 0 eV": 0.54, "0 to 0.3 eV": 0.39, "0 to 1.5 eV": 0.39}, "shares_at_the_fermi_level_percent": {"Sb 5p": 40, "Sn 5p": 31, "Ge 4p": 11, "Sn 5s": 11, "Sb 5s": 3, "Ge 4s": 1, "the rest": 2}, "states_at_the_fermi_level_per_eV_per_atom_of_its_element": {"Sn 5s": 0.099, "Sn 5p": 0.28, "Ge 4s": 0.046, "Ge 4p": 0.5, "Sb 5s": 0.034, "Sb 5p": 0.44}}, "ground_state": {"method": "r²SCAN+rVV10", "program": "our DFT code", "energy_above_hull_meV_per_atom": 70, "magnetic_order": "none"}, "notes_on_the_results": {"notes": ["Part of Sn 5p lies far down, among the s bands, which pull its lower mark down to −9.8 eV, so that isn't given as a value.", "Within 1.5 eV of the Fermi level the density of states, per eV and atom and averaged over about 0.1 eV, is highest (0.59) at −1.30 eV. Within 1.5 eV of the Fermi level it is lowest (0.30) at +1.40 eV."]}, "run_times": {"this_property": ["Our DFT code, r²SCAN+rVV10 single point with density of states (10 atoms, 9×9×9 k-mesh, 16×16×16 k-mesh for the density of states): 78 s on 16 vCPUs (Intel Xeon)."]}}